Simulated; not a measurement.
{"formula": "La3Au2Zn9", "space_group": "Immm", "property": "Bader charges", "method": {"name": "r²SCAN, with Bader's analysis of the density", "program": "our DFT code", "known_error": "In our tests on over 100 crystals, our DFT code's and VASP's mean charges of an element differed by 0.01 e in the median, and by about 0.3 e at most, in perchlorates, where our DFT code's match a calculation with all the electrons."}, "notes": ["Sites are numbered by element in the order of the structure's list, and are given only where an element's atoms differ by 0.05 e or more.", "A Bader charge is not an oxidation state: in a salt it's usually smaller, and in an alloy it also counts how the atoms share the space.", "Our own script averages the atoms' charges, and gives any maximum of the density on a bond between two like atoms of a non-metal or metalloid to those atoms.", "Electrons between the atoms, as in an electride, count as an atom's unless the density has a maximum there.", "The values leave out spin–orbit coupling."], "values": {"mean_charges_e": {"La": 1.42, "Au": -1.03, "Zn": -0.24}, "charges_of_unlike_sites_e": {"Zn1": -0.01, "Zn2": -0.25, "Zn3": -0.3}, "mean_basin_volumes_Å3": {"La": 22.3, "Au": 24.6, "Zn": 17.4}}, "structure": {"cell": {"a": 4.481, "b": 9.057, "c": 13.444}, "sites": [["La", "2a", 0, 0, 0], ["La", "4i", 0, 0, 0.3028], ["Au", "4h", 0, 0.2054, 0.5], ["Zn", "2d", 0.5, 0, 0.5], ["Zn", "8l", 0, 0.2827, 0.1333], ["Zn", "8l", 0, 0.3594, 0.3328]], "relaxed_in": "r²SCAN", "starting_structure": "a calculated one from the Alexandria database"}, "ground_state": {"method": "r²SCAN", "program": "our DFT code", "energy_above_hull_meV_per_atom": 48, "magnetic_order": "none"}, "run_times": {"this_property": ["Our DFT code, r²SCAN single point with Bader charges (14 atoms, 324 k-points): 17 s on 16 vCPUs (AMD EPYC)."]}}